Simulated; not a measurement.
{"property": "charge levels of a point defect", "host": "α-quartz SiO₂", "formula": "SiO2", "space_group": "P3_221", "defect": "an interstitial H", "symbol": "H_i", "method": "The defects' values and the gaps are calculated by DFT, and not measured. The main ones are the hybrid HSE06's, with PBE0's and r²SCAN's beside them where those were obtained. The program is the DFT code, a plane-wave PAW code, at 420 eV, with one mean-value k-point in each supercell. In every functional the cell is held at r²SCAN's lattice, and the host's sites and the distances between them are r²SCAN's. At each charge r²SCAN relaxed many starts in the small cell (sites, bonds made or broken, spins and random moves), and the best of those in the main cell. HSE06 then relaxed the best few at the charges that might be stable, with further starts where a carrier might settle on one atom. PBE0, whose gap is wider, relaxed HSE06's lowest states again. Charged cells have Kumagai and Oba's correction (Phys. Rev. B 89, 195205), by our own code, with the static permittivity. Band edges are the perfect crystal's in the same functional, a hybrid's from a coarse mesh plus r²SCAN's change to a fine one, and they aren't shifted to the measured gap. As a check of the size, r²SCAN's lowest structures were relaxed again in the large cell. There is no spin–orbit coupling, dispersion term or vibrational energy. Each run's spin is collinear and fixed. Open shells with no net spin were tried only on dangling bonds in a covalent crystal, or where some moments had turned over by themselves. Holes on separate anions were mostly tried only with parallel spins, so their net spin is undecided.", "known_error": "Against 60 measured levels of pairs, most of them in Si and none a deep one in an oxide, this method's HSE06 missed by 0.09 eV on average and by at most 0.42, so close levels or spins may be in the wrong order, and 14 of the 60 came out metastable or at or beyond a band's edge. Against 18 measured binding energies HSE06 missed by 0.21 eV on average and by at most 0.74, nearly always binding too strongly. Other functionals' values weren't checked against measurements. Levels in wide-gap oxides and nitrides are probably less sure, since they move with the share of exact exchange. The large cell moved about 95% of r²SCAN's levels and bindings by 0.09 eV or less, though it tends to move a layered host's further. Searching 61 defects again, with three times the random moves, found a lower state in HSE06 for 5 of them, by 0.2 to 0.5 eV, and at 7 of 183 stable charges.", "definitions": "Each charge has the lowest sites, shape and spin that were found for it, so a level may join states on unlike sites. Levels are thermodynamic. Stable charges, structures and unlabelled values are HSE06's. A level at or just beyond an edge is of a localised state, and may lie inside the real gap, above all where HSE06's is too narrow. Another functional's values are for the same charges, from its own valence band, and may lie outside its own gap. They're left out where no such state was obtained in it, or its lowest isn't counted. A state isn't counted if a carrier has over 30% of its weight spread on the far half of the atoms, so shallow, hydrogen-like levels are missing, and such a donor or acceptor shows as charged across the gap. Nor is one in which the host breaks down at an extreme charge, by joining its anions with more holes than the parts bring or by further atoms leaving their sites, though most that have a milder charge's shape do count, as do most pairs with v_O at +2. Such states weren't searched in full. A state's energy is its cell's less the perfect cell's, with its electrons exchanged at the valence band's top and no reservoir for its atoms. Its nearest atoms are in Å from its middle. An atom's moment is the spin in its share of the cell, which can be a neighbour's dangling bond's. A small v is a vacancy.", "notes_with_values_in_HSE06_unless_they_name_another_method": [], "band_gap_eV": {"HSE06": 7.78, "PBE0": 8.55, "r2SCAN": 6.6}, "stable_charges_in_HSE06": [1, -1], "charge_transition_levels": [{"transition": "(+1/-1)", "above_valence_band_eV": {"HSE06": 5.12, "PBE0": 5.52, "r2SCAN": 4.2, "r2SCAN_in_the_large_cell": 4.21}, "below_conduction_band_in_HSE06_eV": 2.66}], "levels_of_metastable_charges_between": [{"transition": "(+1/0)", "above_valence_band_eV": {"HSE06": 5.57, "PBE0": 5.96, "r2SCAN": 4.54, "r2SCAN_in_the_large_cell": 4.53}, "below_conduction_band_in_HSE06_eV": 2.21}, {"transition": "(0/-1)", "above_valence_band_eV": {"HSE06": 4.68, "PBE0": 5.08, "r2SCAN": 3.87, "r2SCAN_in_the_large_cell": 3.89}, "below_conduction_band_in_HSE06_eV": 3.11}], "states": [{"method": "HSE06", "charge": 1, "stable_for_fermi_levels_eV": [0.0, 5.12], "net_spin_μB": 0, "structure": "One H lies between the sites, with 1 O at 0.99 Å.", "energy_eV": {"HSE06": -18.704}, "of_which_Kumagai_Oba_correction_eV": 0.382, "nearest_atoms": ["H 0.00 0.00 0.00", "O -0.01 -0.99 -0.09", "O 0.00 1.93 0.15"]}, {"method": "HSE06", "charge": 0, "stable_for_fermi_levels_eV": null, "net_spin_μB": 1, "structure": "One H lies between the sites, with 8 O at 2.31 to 2.72 Å and 2 Si at 2.47 Å. Its largest moments, in μB, are 0.82 on H.", "energy_eV": {"HSE06": -13.133}, "of_which_Kumagai_Oba_correction_eV": 0}, {"method": "HSE06", "charge": -1, "stable_for_fermi_levels_eV": [5.12, 7.78], "net_spin_μB": 0, "structure": "One H lies between the sites, with 1 Si at 1.51 Å.", "energy_eV": {"HSE06": -8.456}, "of_which_Kumagai_Oba_correction_eV": 0.343, "nearest_atoms": ["H 0.00 0.00 0.00", "Si -0.34 1.38 -0.53", "O -1.56 1.41 0.60", "O -0.30 0.72 -2.10"], "next_state_found": {"method": "HSE06", "higher_by_eV": {"HSE06": 0.03}, "net_spin_μB": 0, "structure": "One H lies between the sites, with 1 Si at 1.50 Å."}}], "search": {"charges_tried": [-3, -2, -1, 0, 1], "r2SCAN_relaxations_in_the_small_cell": 353, "r2SCAN_relaxations_in_the_main_cell": 36, "HSE06_relaxations": 7}, "host_crystal": {"lattice": "relaxed in r²SCAN", "primitive_cell_Å": ["4.9208 0.0000 0.0000", "-2.4604 4.2615 0.0000", "0.0000 0.0000 5.4165"], "atoms_Å": ["Si 2.3079 0.0000 3.6110", "Si -1.1539 1.9987 1.8055", "Si 1.3064 2.2628 0.0000", "O -1.0889 3.1153 2.9720", "O 0.3069 1.7608 1.1665", "O 0.7820 3.6469 4.7775", "O 3.2424 0.6146 2.4444", "O 1.3715 1.1462 4.2499", "O 2.7673 2.5007 0.6389"], "static_permittivity_in_r2SCAN_xx_yy_zz": [4.4, 4.4, 4.6], "supercells": {"small": {"atoms": 72, "nearest_image_Å": 10.1}, "main": {"atoms": 144, "nearest_image_Å": 13, "matrix": [[-2, 1, 0], [-2, -3, 0], [2, 1, 2]], "k_point": [0.23, -0.23, -0.25]}, "large": {"atoms": 288, "nearest_image_Å": 16.9}}}, "run_times": ["search of many r²SCAN relaxations, four at a time, in the small cell, 5 runs (73 atoms): 802 to 1,681 s each on 16 vCPUs (AMD EPYC).", "r²SCAN relaxation, in the main cell, 37 runs: 29 to 246 s each on 8 vCPUs (AMD EPYC).", "HSE06 band edges, in the primitive cell (9 atoms): 14 s on 32 vCPUs (AMD EPYC).", "r²SCAN band edges, in the primitive cell, 2 runs (9 atoms): 5 to 16 s each on 32 vCPUs (AMD EPYC).", "HSE06 relaxation, in the main cell, 8 runs: 5 to 16 s each on one H100.", "r²SCAN relaxation, in the large cell: 27 s on 32 vCPUs (AMD EPYC).", "r²SCAN relaxation, in the large cell, 3 runs: 5 to 7 s each on one H100.", "PBE0 relaxation, in the main cell, 4 runs: 5 to 7 s each on one H100.", "PBE0 band edges, in the primitive cell (9 atoms): 12 s on 32 vCPUs (AMD EPYC)."]}